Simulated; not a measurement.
{"series": "Oxygen vacancies in amorphous Sn–Zn oxide (Sn:Zn = 1:1)", "what_changes": "the site, named by the metals about the O that was taken out", "about": "These values are gathered from the members' own records, and the series may have further members that aren't given here. A pair of members is compared in the methods that have both. The methods disagree on it if two put it in opposite orders, each by more than any stated margin, and it's otherwise too close to tell if one is within that margin. Signs are counted likewise. A percentage is null where the mean size is within the margin. Agreement between methods doesn't show that they're right.", "quantities": [{"quantity": "the level (+2/0) from the conduction edge, in eV", "methods_and_checks": ["Plane-wave PAW DFT, in periodic amorphous cells of 52 to 72 metal atoms that a learned potential quenched and r²SCAN relaxed. r²SCAN found the structures, and the hybrids are single points there. DD-PBE0 has 1/ε∞ of exact exchange, and HISS is a double range-separated hybrid. \"HSE06, relaxed\" is no single point, but has each structure converged again in HSE06. At each charge DFT relaxed starting structures about the site, and for a full shell that stayed there a learned potential proposed more. The lowest form at the site was taken, which needn't be the lowest in the cell. Where hops were searched, it then settled, step by step, into any lower minimum that it reaches with its electrons kept, either over less than 0.2 eV or, if that minimum is no hop away, by a way no higher than its lowest hop. Values are for the settled form unless they say otherwise. A vacancy lies at that O site of the perfect film which is left over when all O are matched to those by the least movement, so it can move while trapped electrons stay on some of the same metals. An ionised one often settles at another site, and its main level then includes that move. Annealing, which wasn't done, would let an ionised one find lower sites and the glass close up further about it, and so raise its levels. Where no other start held two electrons, some moved metals or an O by 1 to 3 Å to make room for them, and how fast such a form arises is unknown. A formation energy has the Fermi level at the conduction edge, counts O from ½O₂ and H from ½H₂ at rest, and has Kumagai and Oba's correction for a charge's images. A level (q/q′) is the Fermi level at which those charges tie. Levels are counted from the same method's conduction edge in the perfect cell, with its atoms at rest, so a negative one is in the gap and a positive one in the band. A site that has no such form, as one that traps nothing, has no value. A random sample of defects was repeated, across some tens of amorphous oxides of In or Sn with various other cations. From each method's conduction edge, 136 levels lay on average 0.53 eV higher in r²SCAN than in the RPA with G₀W₀'s edge, and 0.38 higher in HSE06 (20 and 14% of G₀W₀'s gap). DD-PBE0's and HISS's differed from the RPA's by 2 and 4% of it (root mean squares), though their gaps are 19 and 23% wider. None of those was a one-electron level, or that of a hydroxyl's own search. Shallow forms may ionise in a larger cell. Nothing that this method gives for defects in this film has been checked against measurements. Against six measured amorphous oxides with Sn or Mg, HSE06's gaps were on average 31% too narrow, and HISS's and DD-PBE0's 12 and 15% off (root mean squares). What follows is of the same method in oxides of In, Ga and Zn alone. We found no measured thermodynamic level or formation energy of this defect in an amorphous film, so those and their trends with composition are unchecked. In crystalline ZnO, each method makes the vacancy deep, with no stable +1 charge, as is observed. Its filled level's depth there was 32% (1.0 eV) less than its absorption peak's energy in HSE06, which misses our bar of 0.8 eV, and 9 to 11% less in DD-PBE0 and HISS. With no bar set, 53 neutral vacancies' filled levels in amorphous InGaZnO₄ were compared with the mean optical depths of states in two sorts of transistor, which were put down to vacancies only by comparison with DFT. On average HSE06's were 17 and 31% too shallow, DD-PBE0's 36 and 13% too deep, and HISS's within 15%. HSE06's gap of amorphous InGaZnO₄ is 21% under measured ones, and DD-PBE0's and HISS's are 8 to 9% over."], "members": [{"member": "cell 1, site 131 (Sn2Zn)", "r²SCAN": -0.17, "HSE06": -0.35, "DD-PBE0": -0.7, "HISS": -0.7}, {"member": "cell 1, site 134 (SnZn3)", "r²SCAN": 0.29, "HSE06": 0.12, "DD-PBE0": -0.24, "HISS": -0.21, "HSE06, relaxed": 0.07}, {"member": "cell 1, site 73 (Sn3Zn)", "r²SCAN": 0.6, "HSE06": 0.36, "DD-PBE0": 0.0, "HISS": -0.07}, {"member": "cell 1, site 83 (Sn2Zn)", "r²SCAN": -0.03, "HSE06": -0.23, "DD-PBE0": -0.59, "HISS": -0.55, "HSE06, relaxed": -0.28}, {"member": "cell 2, site 108 (SnZn2)", "note": "Its defect led to a lower form of the cell. Its trapped form is shallow in r²SCAN.", "r²SCAN": 0.17, "HSE06": -0.02, "HISS": -0.33, "HSE06, relaxed": -0.07}, {"member": "cell 2, site 120 (Sn2Zn)", "note": "Its defect led to a lower form of the cell.", "r²SCAN": 0.46, "HSE06": 0.29, "DD-PBE0": -0.06, "HISS": -0.05, "HSE06, relaxed": 0.23}, {"member": "cell 2, site 137 (Sn2Zn)", "r²SCAN": 0.18, "HSE06": -0.01, "DD-PBE0": -0.35, "HISS": -0.32, "HSE06, relaxed": -0.06}, {"member": "cell 2, site 140 (Sn3)", "r²SCAN": 0.91, "HSE06": 0.76, "DD-PBE0": 0.42, "HISS": 0.5, "HSE06, relaxed": 0.7}, {"member": "cell 3, site 106 (Sn2Zn)", "r²SCAN": 0.08, "HSE06": -0.11, "DD-PBE0": -0.47, "HISS": -0.47, "HSE06, relaxed": -0.16}, {"member": "cell 3, site 79 (Sn2Zn)", "note": "Its trapped form is shallow in r²SCAN.", "r²SCAN": 0.32, "HSE06": 0.16, "DD-PBE0": -0.19, "HISS": -0.15, "HSE06, relaxed": 0.1}, {"member": "cell 3, site 87 (Sn2Zn)", "note": "Its defect led to a lower form of the cell.", "r²SCAN": 0.0, "HSE06": -0.19, "HISS": -0.5, "HSE06, relaxed": -0.23}, {"member": "cell 3, site 98 (Sn2Zn2)", "r²SCAN": 0.03, "HSE06": -0.22, "DD-PBE0": -0.58, "HISS": -0.67}, {"member": "cell 4, site 118 (Sn2Zn)", "r²SCAN": -0.15, "HSE06": -0.32, "DD-PBE0": -0.67, "HISS": -0.62}, {"member": "cell 4, site 140 (Sn2Zn)", "r²SCAN": -0.11, "HSE06": -0.22, "DD-PBE0": -0.57, "HISS": -0.43, "HSE06, relaxed": -0.28}, {"member": "cell 4, site 81 (Sn2Zn2)", "r²SCAN": 0.96, "HSE06": 0.74, "HISS": 0.31, "HSE06, relaxed": 0.69}, {"member": "cell 4, site 94 (Sn2Zn)", "r²SCAN": 0.06, "HSE06": -0.14, "DD-PBE0": -0.49, "HISS": -0.47, "HSE06, relaxed": -0.19}, {"member": "cell 5, site 109 (SnZn3)", "r²SCAN": 0.01, "HSE06": -0.22, "DD-PBE0": -0.59, "HISS": -0.65, "HSE06, relaxed": -0.26}, {"member": "cell 5, site 131 (SnZn2)", "r²SCAN": 0.28, "HSE06": 0.1, "HISS": -0.23, "HSE06, relaxed": 0.05}, {"member": "cell 5, site 72 (SnZn2)", "r²SCAN": 0.42, "HSE06": 0.26, "DD-PBE0": -0.09, "HISS": -0.04, "HSE06, relaxed": 0.21}, {"member": "cell 5, site 96 (Sn2Zn)", "r²SCAN": -0.56, "HSE06": -0.78, "DD-PBE0": -1.14, "HISS": -1.16, "HSE06, relaxed": -0.82}, {"member": "cell 6, site 138 (Sn2Zn2)", "note": "Its trapped form is shallow in r²SCAN.", "r²SCAN": 0.45, "HSE06": 0.26, "DD-PBE0": -0.07, "HISS": -0.03, "HSE06, relaxed": 0.2}, {"member": "cell 6, site 63 (Sn2Zn)", "HSE06": -0.6, "DD-PBE0": -0.96, "HISS": -1.02, "HSE06, relaxed": -0.66}, {"member": "cell 6, site 91 (Sn3)", "r²SCAN": 0.75, "HSE06": 0.6, "HISS": 0.31}, {"member": "cell 6, site 93 (SnZn3)", "r²SCAN": 0.07, "HSE06": -0.11, "DD-PBE0": -0.45, "HSE06, relaxed": -0.16}]}, {"quantity": "the level (+2/0) from the conduction edge once each charge has made the most downhill of its lowest few hops, if any, in eV"}, {"quantity": "the level (+2/0) from the conduction edge with both charges at the chosen site, before any settling elsewhere, in eV", "methods_and_checks": ["Plane-wave PAW DFT, in periodic amorphous cells of 52 to 72 metal atoms that a learned potential quenched and r²SCAN relaxed. r²SCAN found the structures, and the hybrids are single points there. DD-PBE0 has 1/ε∞ of exact exchange, and HISS is a double range-separated hybrid. \"HSE06, relaxed\" is no single point, but has each structure converged again in HSE06. At each charge DFT relaxed starting structures about the site, and for a full shell that stayed there a learned potential proposed more. The lowest form at the site was taken, which needn't be the lowest in the cell. Where hops were searched, it then settled, step by step, into any lower minimum that it reaches with its electrons kept, either over less than 0.2 eV or, if that minimum is no hop away, by a way no higher than its lowest hop. Values are for the settled form unless they say otherwise. A vacancy lies at that O site of the perfect film which is left over when all O are matched to those by the least movement, so it can move while trapped electrons stay on some of the same metals. An ionised one often settles at another site, and its main level then includes that move. Annealing, which wasn't done, would let an ionised one find lower sites and the glass close up further about it, and so raise its levels. Where no other start held two electrons, some moved metals or an O by 1 to 3 Å to make room for them, and how fast such a form arises is unknown. A formation energy has the Fermi level at the conduction edge, counts O from ½O₂ and H from ½H₂ at rest, and has Kumagai and Oba's correction for a charge's images. A level (q/q′) is the Fermi level at which those charges tie. Levels are counted from the same method's conduction edge in the perfect cell, with its atoms at rest, so a negative one is in the gap and a positive one in the band. A site that has no such form, as one that traps nothing, has no value. A random sample of defects was repeated, across some tens of amorphous oxides of In or Sn with various other cations. From each method's conduction edge, 136 levels lay on average 0.53 eV higher in r²SCAN than in the RPA with G₀W₀'s edge, and 0.38 higher in HSE06 (20 and 14% of G₀W₀'s gap). DD-PBE0's and HISS's differed from the RPA's by 2 and 4% of it (root mean squares), though their gaps are 19 and 23% wider. None of those was a one-electron level, or that of a hydroxyl's own search. Shallow forms may ionise in a larger cell. Nothing that this method gives for defects in this film has been checked against measurements. Against six measured amorphous oxides with Sn or Mg, HSE06's gaps were on average 31% too narrow, and HISS's and DD-PBE0's 12 and 15% off (root mean squares). What follows is of the same method in oxides of In, Ga and Zn alone. We found no measured thermodynamic level or formation energy of this defect in an amorphous film, so those and their trends with composition are unchecked. In crystalline ZnO, each method makes the vacancy deep, with no stable +1 charge, as is observed. Its filled level's depth there was 32% (1.0 eV) less than its absorption peak's energy in HSE06, which misses our bar of 0.8 eV, and 9 to 11% less in DD-PBE0 and HISS. With no bar set, 53 neutral vacancies' filled levels in amorphous InGaZnO₄ were compared with the mean optical depths of states in two sorts of transistor, which were put down to vacancies only by comparison with DFT. On average HSE06's were 17 and 31% too shallow, DD-PBE0's 36 and 13% too deep, and HISS's within 15%. HSE06's gap of amorphous InGaZnO₄ is 21% under measured ones, and DD-PBE0's and HISS's are 8 to 9% over."], "members": [{"member": "cell 1, site 131 (Sn2Zn)", "r²SCAN": -0.17, "HSE06": -0.35, "DD-PBE0": -0.7, "HISS": -0.7}, {"member": "cell 1, site 134 (SnZn3)", "r²SCAN": 0.28, "HSE06": 0.07, "DD-PBE0": -0.28, "HISS": -0.28, "HSE06, relaxed": 0.02}, {"member": "cell 1, site 73 (Sn3Zn)", "r²SCAN": -0.47, "HSE06": -0.61, "DD-PBE0": -0.97, "HISS": -0.96}, {"member": "cell 1, site 83 (Sn2Zn)", "r²SCAN": -0.11, "HSE06": -0.29, "DD-PBE0": -0.64, "HISS": -0.59, "HSE06, relaxed": -0.36}, {"member": "cell 2, site 108 (SnZn2)", "note": "Its defect led to a lower form of the cell. Its trapped form is shallow in r²SCAN.", "r²SCAN": 0.1, "HSE06": -0.09, "DD-PBE0": -0.44, "HISS": -0.42, "HSE06, relaxed": -0.14}, {"member": "cell 2, site 120 (Sn2Zn)", "note": "Its defect led to a lower form of the cell.", "r²SCAN": 0.03, "HSE06": -0.14, "DD-PBE0": -0.49, "HISS": -0.51, "HSE06, relaxed": -0.19}, {"member": "cell 2, site 137 (Sn2Zn)", "r²SCAN": 0.18, "HSE06": -0.01, "DD-PBE0": -0.35, "HISS": -0.32, "HSE06, relaxed": -0.06}, {"member": "cell 3, site 106 (Sn2Zn)", "r²SCAN": 0.08, "HSE06": -0.11, "DD-PBE0": -0.47, "HISS": -0.47, "HSE06, relaxed": -0.16}, {"member": "cell 3, site 79 (Sn2Zn)", "note": "Its trapped form is shallow in r²SCAN.", "r²SCAN": 0.32, "HSE06": 0.16, "DD-PBE0": -0.19, "HISS": -0.15, "HSE06, relaxed": 0.1}, {"member": "cell 3, site 87 (Sn2Zn)", "note": "Its defect led to a lower form of the cell.", "r²SCAN": 0.0, "HSE06": -0.19, "HISS": -0.5, "HSE06, relaxed": -0.23}, {"member": "cell 3, site 98 (Sn2Zn2)", "r²SCAN": 0.07, "HSE06": -0.18, "DD-PBE0": -0.53, "HISS": -0.58, "HSE06, relaxed": -0.2}, {"member": "cell 4, site 118 (Sn2Zn)", "r²SCAN": -0.15, "HSE06": -0.32, "DD-PBE0": -0.67, "HISS": -0.62}, {"member": "cell 4, site 140 (Sn2Zn)", "r²SCAN": -0.11, "HSE06": -0.22, "DD-PBE0": -0.57, "HISS": -0.43, "HSE06, relaxed": -0.28}, {"member": "cell 4, site 81 (Sn2Zn2)", "r²SCAN": -0.06, "HSE06": -0.27, "DD-PBE0": -0.63, "HISS": -0.7, "HSE06, relaxed": -0.31}, {"member": "cell 4, site 94 (Sn2Zn)", "r²SCAN": 0.06, "HSE06": -0.14, "DD-PBE0": -0.49, "HISS": -0.47, "HSE06, relaxed": -0.19}, {"member": "cell 5, site 109 (SnZn3)", "r²SCAN": 0.01, "HSE06": -0.22, "DD-PBE0": -0.59, "HISS": -0.65, "HSE06, relaxed": -0.26}, {"member": "cell 5, site 131 (SnZn2)", "r²SCAN": 0.28, "HSE06": 0.1, "HISS": -0.23, "HSE06, relaxed": 0.05}, {"member": "cell 5, site 72 (SnZn2)", "r²SCAN": 0.36, "HSE06": 0.23, "DD-PBE0": -0.12, "HISS": -0.06, "HSE06, relaxed": 0.15}, {"member": "cell 5, site 96 (Sn2Zn)", "r²SCAN": -0.56, "HSE06": -0.78, "DD-PBE0": -1.14, "HISS": -1.16, "HSE06, relaxed": -0.82}, {"member": "cell 6, site 138 (Sn2Zn2)", "note": "Its trapped form is shallow in r²SCAN.", "r²SCAN": 0.45, "HSE06": 0.26, "DD-PBE0": -0.07, "HISS": -0.03, "HSE06, relaxed": 0.2}, {"member": "cell 6, site 63 (Sn2Zn)", "HSE06": -0.6, "DD-PBE0": -0.96, "HISS": -1.02, "HSE06, relaxed": -0.66}, {"member": "cell 6, site 91 (Sn3)", "r²SCAN": -0.13, "HSE06": -0.29, "DD-PBE0": -0.64, "HISS": -0.56}, {"member": "cell 6, site 93 (SnZn3)", "r²SCAN": -0.1, "HSE06": -0.27, "DD-PBE0": -0.62, "HSE06, relaxed": -0.33}]}, {"quantity": "the formation energy at charge +2, in eV", "methods_and_checks": ["Plane-wave PAW DFT, in periodic amorphous cells of 52 to 72 metal atoms that a learned potential quenched and r²SCAN relaxed. r²SCAN found the structures, and the hybrids are single points there. DD-PBE0 has 1/ε∞ of exact exchange, and HISS is a double range-separated hybrid. \"HSE06, relaxed\" is no single point, but has each structure converged again in HSE06. At each charge DFT relaxed starting structures about the site, and for a full shell that stayed there a learned potential proposed more. The lowest form at the site was taken, which needn't be the lowest in the cell. Where hops were searched, it then settled, step by step, into any lower minimum that it reaches with its electrons kept, either over less than 0.2 eV or, if that minimum is no hop away, by a way no higher than its lowest hop. Values are for the settled form unless they say otherwise. A vacancy lies at that O site of the perfect film which is left over when all O are matched to those by the least movement, so it can move while trapped electrons stay on some of the same metals. An ionised one often settles at another site, and its main level then includes that move. Annealing, which wasn't done, would let an ionised one find lower sites and the glass close up further about it, and so raise its levels. Where no other start held two electrons, some moved metals or an O by 1 to 3 Å to make room for them, and how fast such a form arises is unknown. A formation energy has the Fermi level at the conduction edge, counts O from ½O₂ and H from ½H₂ at rest, and has Kumagai and Oba's correction for a charge's images. A level (q/q′) is the Fermi level at which those charges tie. Levels are counted from the same method's conduction edge in the perfect cell, with its atoms at rest, so a negative one is in the gap and a positive one in the band. A site that has no such form, as one that traps nothing, has no value. A random sample of defects was repeated, across some tens of amorphous oxides of In or Sn with various other cations. From each method's conduction edge, 136 levels lay on average 0.53 eV higher in r²SCAN than in the RPA with G₀W₀'s edge, and 0.38 higher in HSE06 (20 and 14% of G₀W₀'s gap). DD-PBE0's and HISS's differed from the RPA's by 2 and 4% of it (root mean squares), though their gaps are 19 and 23% wider. None of those was a one-electron level, or that of a hydroxyl's own search. Shallow forms may ionise in a larger cell. Nothing that this method gives for defects in this film has been checked against measurements. Against six measured amorphous oxides with Sn or Mg, HSE06's gaps were on average 31% too narrow, and HISS's and DD-PBE0's 12 and 15% off (root mean squares). What follows is of the same method in oxides of In, Ga and Zn alone. We found no measured thermodynamic level or formation energy of this defect in an amorphous film, so those and their trends with composition are unchecked. In crystalline ZnO, each method makes the vacancy deep, with no stable +1 charge, as is observed. Its filled level's depth there was 32% (1.0 eV) less than its absorption peak's energy in HSE06, which misses our bar of 0.8 eV, and 9 to 11% less in DD-PBE0 and HISS. With no bar set, 53 neutral vacancies' filled levels in amorphous InGaZnO₄ were compared with the mean optical depths of states in two sorts of transistor, which were put down to vacancies only by comparison with DFT. On average HSE06's were 17 and 31% too shallow, DD-PBE0's 36 and 13% too deep, and HISS's within 15%. HSE06's gap of amorphous InGaZnO₄ is 21% under measured ones, and DD-PBE0's and HISS's are 8 to 9% over."], "members": [{"member": "cell 1, site 131 (Sn2Zn)", "r²SCAN": 4.49, "HSE06": 4.69, "DD-PBE0": 5.44, "HISS": 5.83, "HSE06, relaxed": 4.8}, {"member": "cell 1, site 134 (SnZn3)", "note": "Its own metals are SnZn2.", "r²SCAN": 2.49, "HSE06": 2.58, "DD-PBE0": 3.31, "HISS": 3.49, "HSE06, relaxed": 2.68}, {"member": "cell 1, site 73 (Sn3Zn)", "note": "Its own metals are Sn3.", "r²SCAN": 2.17, "HSE06": 2.34, "DD-PBE0": 3.1, "HISS": 3.47}, {"member": "cell 1, site 83 (Sn2Zn)", "note": "Its own metals are SnZn2.", "r²SCAN": 3.26, "HSE06": 3.46, "DD-PBE0": 4.2, "HISS": 4.5, "HSE06, relaxed": 3.55}, {"member": "cell 2, site 108 (SnZn2)", "note": "Its own metals are Sn2Zn. Its defect led to a lower form of the cell.", "r²SCAN": 2.32, "HSE06": 2.46, "DD-PBE0": 3.21, "HISS": 3.53, "HSE06, relaxed": 2.55}, {"member": "cell 2, site 120 (Sn2Zn)", "note": "Its own metals are SnZn4. Its defect led to a lower form of the cell.", "r²SCAN": 2.22, "HSE06": 2.4, "DD-PBE0": 3.15, "HISS": 3.47, "HSE06, relaxed": 2.51}, {"member": "cell 2, site 137 (Sn2Zn)", "r²SCAN": 3.45, "HSE06": 3.5, "DD-PBE0": 4.24, "HISS": 4.56, "HSE06, relaxed": 3.6}, {"member": "cell 2, site 140 (Sn3)", "note": "Its own metals are SnZn2.", "r²SCAN": 2.3, "HSE06": 2.49, "DD-PBE0": 3.23, "HISS": 3.61, "HSE06, relaxed": 2.6}, {"member": "cell 3, site 106 (Sn2Zn)", "r²SCAN": 3.13, "HSE06": 3.33, "DD-PBE0": 4.09, "HISS": 4.57, "HSE06, relaxed": 3.42}, {"member": "cell 3, site 79 (Sn2Zn)", "r²SCAN": 3.23, "HSE06": 3.37, "DD-PBE0": 4.11, "HISS": 4.44, "HSE06, relaxed": 3.46}, {"member": "cell 3, site 87 (Sn2Zn)", "note": "Its defect led to a lower form of the cell.", "r²SCAN": 2.9, "HSE06": 3.07, "DD-PBE0": 3.81, "HISS": 4.11, "HSE06, relaxed": 3.15}, {"member": "cell 3, site 98 (Sn2Zn2)", "note": "Its own metals are Sn2Zn.", "r²SCAN": 3.66, "HSE06": 3.93, "DD-PBE0": 4.69, "HISS": 5.23, "HSE06, relaxed": 3.99}, {"member": "cell 4, site 118 (Sn2Zn)", "r²SCAN": 3.77, "HSE06": 3.93, "DD-PBE0": 4.67, "HISS": 5.02, "HSE06, relaxed": 4.03}, {"member": "cell 4, site 140 (Sn2Zn)", "r²SCAN": 2.59, "HSE06": 2.67, "DD-PBE0": 3.4, "HISS": 3.56, "HSE06, relaxed": 2.78}, {"member": "cell 4, site 81 (Sn2Zn2)", "note": "Its own metals are Sn2Zn.", "r²SCAN": 1.87, "HSE06": 1.95, "DD-PBE0": 2.7, "HISS": 2.99, "HSE06, relaxed": 2.06}, {"member": "cell 4, site 94 (Sn2Zn)", "r²SCAN": 3.05, "HSE06": 3.21, "DD-PBE0": 3.94, "HISS": 4.19, "HSE06, relaxed": 3.32}, {"member": "cell 5, site 109 (SnZn3)", "r²SCAN": 3.11, "HSE06": 3.41, "DD-PBE0": 4.17, "HISS": 4.68, "HSE06, relaxed": 3.49}, {"member": "cell 5, site 131 (SnZn2)", "r²SCAN": 2.21, "HSE06": 2.37, "DD-PBE0": 3.1, "HISS": 3.38, "HSE06, relaxed": 2.47}, {"member": "cell 5, site 72 (SnZn2)", "note": "Its own metals are Sn2Zn2.", "r²SCAN": 2.95, "HSE06": 3.14, "DD-PBE0": 3.88, "HISS": 4.27, "HSE06, relaxed": 3.24}, {"member": "cell 5, site 96 (Sn2Zn)", "r²SCAN": 3.73, "HSE06": 4.02, "DD-PBE0": 4.77, "HISS": 5.19, "HSE06, relaxed": 4.11}, {"member": "cell 6, site 138 (Sn2Zn2)", "r²SCAN": 3.1, "HSE06": 3.35, "DD-PBE0": 4.09, "HISS": 4.47, "HSE06, relaxed": 3.44}, {"member": "cell 6, site 63 (Sn2Zn)", "r²SCAN": 3.8, "HSE06": 4.05, "DD-PBE0": 4.81, "HISS": 5.29, "HSE06, relaxed": 4.16}, {"member": "cell 6, site 91 (Sn3)", "note": "Its own metals are Sn2Zn2.", "r²SCAN": 1.77, "HSE06": 1.98, "DD-PBE0": 2.73, "HISS": 3.18, "HSE06, relaxed": 2.09}, {"member": "cell 6, site 93 (SnZn3)", "note": "Its own metals are Sn2Zn.", "r²SCAN": 2.57, "HSE06": 2.81, "DD-PBE0": 3.55, "HISS": 3.9, "HSE06, relaxed": 2.92}], "agreement": {"margin": 0.05, "all methods": {"on_each_member's_sign": {"agree": 24, "disagree": 0}, "on_each_pair's_order": {"agree": 242, "disagree": 9, "too_close_to_tell": 25}}, "HSE06 against r²SCAN": {"on_each_member's_sign": {"agree": 24, "disagree": 0}, "on_each_pair's_order": {"agree": 255, "disagree": 0, "too_close_to_tell": 21}, "mean_difference": 0.182, "mean_absolute_difference_as_percent_of_the_mean_size": 6.2, "mean_absolute_difference_in_changes_between_members_as_percent_of_their_mean_size": 9.5}, "DD-PBE0 against r²SCAN": {"on_each_member's_sign": {"agree": 24, "disagree": 0}, "on_each_pair's_order": {"agree": 255, "disagree": 1, "too_close_to_tell": 20}, "mean_difference": 0.927, "mean_absolute_difference_as_percent_of_the_mean_size": 31.7, "mean_absolute_difference_in_changes_between_members_as_percent_of_their_mean_size": 10.4}, "HISS against r²SCAN": {"on_each_member's_sign": {"agree": 24, "disagree": 0}, "on_each_pair's_order": {"agree": 245, "disagree": 9, "too_close_to_tell": 22}, "mean_difference": 1.28, "mean_absolute_difference_as_percent_of_the_mean_size": 43.9, "mean_absolute_difference_in_changes_between_members_as_percent_of_their_mean_size": 23.1}, "HSE06, relaxed against r²SCAN": {"on_each_member's_sign": {"agree": 23, "disagree": 0}, "on_each_pair's_order": {"agree": 234, "disagree": 0, "too_close_to_tell": 19}, "mean_difference": 0.28, "mean_absolute_difference_as_percent_of_the_mean_size": 9.5, "mean_absolute_difference_in_changes_between_members_as_percent_of_their_mean_size": 9.3}}}, {"quantity": "the formation energy at charge 0, in eV", "methods_and_checks": ["Plane-wave PAW DFT, in periodic amorphous cells of 52 to 72 metal atoms that a learned potential quenched and r²SCAN relaxed. r²SCAN found the structures, and the hybrids are single points there. DD-PBE0 has 1/ε∞ of exact exchange, and HISS is a double range-separated hybrid. \"HSE06, relaxed\" is no single point, but has each structure converged again in HSE06. At each charge DFT relaxed starting structures about the site, and for a full shell that stayed there a learned potential proposed more. The lowest form at the site was taken, which needn't be the lowest in the cell. Where hops were searched, it then settled, step by step, into any lower minimum that it reaches with its electrons kept, either over less than 0.2 eV or, if that minimum is no hop away, by a way no higher than its lowest hop. Values are for the settled form unless they say otherwise. A vacancy lies at that O site of the perfect film which is left over when all O are matched to those by the least movement, so it can move while trapped electrons stay on some of the same metals. An ionised one often settles at another site, and its main level then includes that move. Annealing, which wasn't done, would let an ionised one find lower sites and the glass close up further about it, and so raise its levels. Where no other start held two electrons, some moved metals or an O by 1 to 3 Å to make room for them, and how fast such a form arises is unknown. A formation energy has the Fermi level at the conduction edge, counts O from ½O₂ and H from ½H₂ at rest, and has Kumagai and Oba's correction for a charge's images. A level (q/q′) is the Fermi level at which those charges tie. Levels are counted from the same method's conduction edge in the perfect cell, with its atoms at rest, so a negative one is in the gap and a positive one in the band. A site that has no such form, as one that traps nothing, has no value. A random sample of defects was repeated, across some tens of amorphous oxides of In or Sn with various other cations. From each method's conduction edge, 136 levels lay on average 0.53 eV higher in r²SCAN than in the RPA with G₀W₀'s edge, and 0.38 higher in HSE06 (20 and 14% of G₀W₀'s gap). DD-PBE0's and HISS's differed from the RPA's by 2 and 4% of it (root mean squares), though their gaps are 19 and 23% wider. None of those was a one-electron level, or that of a hydroxyl's own search. Shallow forms may ionise in a larger cell. Nothing that this method gives for defects in this film has been checked against measurements. Against six measured amorphous oxides with Sn or Mg, HSE06's gaps were on average 31% too narrow, and HISS's and DD-PBE0's 12 and 15% off (root mean squares). What follows is of the same method in oxides of In, Ga and Zn alone. We found no measured thermodynamic level or formation energy of this defect in an amorphous film, so those and their trends with composition are unchecked. In crystalline ZnO, each method makes the vacancy deep, with no stable +1 charge, as is observed. Its filled level's depth there was 32% (1.0 eV) less than its absorption peak's energy in HSE06, which misses our bar of 0.8 eV, and 9 to 11% less in DD-PBE0 and HISS. With no bar set, 53 neutral vacancies' filled levels in amorphous InGaZnO₄ were compared with the mean optical depths of states in two sorts of transistor, which were put down to vacancies only by comparison with DFT. On average HSE06's were 17 and 31% too shallow, DD-PBE0's 36 and 13% too deep, and HISS's within 15%. HSE06's gap of amorphous InGaZnO₄ is 21% under measured ones, and DD-PBE0's and HISS's are 8 to 9% over."], "members": [{"member": "cell 1, site 131 (Sn2Zn)", "r²SCAN": 4.15, "HSE06": 3.99, "DD-PBE0": 4.03, "HISS": 4.42, "HSE06, relaxed": 4.01}, {"member": "cell 1, site 134 (SnZn3)", "r²SCAN": 3.06, "HSE06": 2.82, "DD-PBE0": 2.84, "HISS": 3.07, "HSE06, relaxed": 2.81}, {"member": "cell 1, site 73 (Sn3Zn)", "note": "Its own metals are Sn2Zn.", "r²SCAN": 3.37, "HSE06": 3.07, "DD-PBE0": 3.1, "HISS": 3.33, "HSE06, relaxed": 3.04}, {"member": "cell 1, site 83 (Sn2Zn)", "r²SCAN": 3.2, "HSE06": 2.99, "DD-PBE0": 3.03, "HISS": 3.41, "HSE06, relaxed": 2.99}, {"member": "cell 2, site 108 (SnZn2)", "note": "Its defect led to a lower form of the cell. Its trapped form is shallow in r²SCAN.", "r²SCAN": 2.65, "HSE06": 2.42, "DD-PBE0": 2.47, "HISS": 2.87, "HSE06, relaxed": 2.42}, {"member": "cell 2, site 120 (Sn2Zn)", "note": "Its defect led to a lower form of the cell.", "r²SCAN": 3.13, "HSE06": 2.98, "DD-PBE0": 3.02, "HISS": 3.37, "HSE06, relaxed": 2.97}, {"member": "cell 2, site 137 (Sn2Zn)", "r²SCAN": 3.82, "HSE06": 3.48, "DD-PBE0": 3.53, "HISS": 3.92, "HSE06, relaxed": 3.48}, {"member": "cell 2, site 140 (Sn3)", "r²SCAN": 4.13, "HSE06": 4.01, "DD-PBE0": 4.07, "HISS": 4.6, "HSE06, relaxed": 3.99}, {"member": "cell 3, site 106 (Sn2Zn)", "r²SCAN": 3.28, "HSE06": 3.1, "DD-PBE0": 3.15, "HISS": 3.62, "HSE06, relaxed": 3.1}, {"member": "cell 3, site 79 (Sn2Zn)", "note": "Its trapped form is shallow in r²SCAN.", "r²SCAN": 3.87, "HSE06": 3.68, "DD-PBE0": 3.73, "HISS": 4.14, "HSE06, relaxed": 3.66}, {"member": "cell 3, site 87 (Sn2Zn)", "note": "Its defect led to a lower form of the cell.", "r²SCAN": 2.9, "HSE06": 2.7, "DD-PBE0": 2.73, "HISS": 3.11, "HSE06, relaxed": 2.69}, {"member": "cell 3, site 98 (Sn2Zn2)", "r²SCAN": 3.72, "HSE06": 3.49, "DD-PBE0": 3.53, "HISS": 3.9, "HSE06, relaxed": 3.49}, {"member": "cell 4, site 118 (Sn2Zn)", "r²SCAN": 3.47, "HSE06": 3.28, "DD-PBE0": 3.33, "HISS": 3.78, "HSE06, relaxed": 3.28}, {"member": "cell 4, site 140 (Sn2Zn)", "r²SCAN": 2.38, "HSE06": 2.23, "DD-PBE0": 2.26, "HISS": 2.7, "HSE06, relaxed": 2.23}, {"member": "cell 4, site 81 (Sn2Zn2)", "r²SCAN": 3.8, "HSE06": 3.44, "DD-PBE0": 3.46, "HISS": 3.6, "HSE06, relaxed": 3.44}, {"member": "cell 4, site 94 (Sn2Zn)", "r²SCAN": 3.17, "HSE06": 2.93, "DD-PBE0": 2.95, "HISS": 3.26, "HSE06, relaxed": 2.93}, {"member": "cell 5, site 109 (SnZn3)", "r²SCAN": 3.14, "HSE06": 2.96, "DD-PBE0": 3.0, "HISS": 3.38, "HSE06, relaxed": 2.96}, {"member": "cell 5, site 131 (SnZn2)", "r²SCAN": 2.77, "HSE06": 2.58, "DD-PBE0": 2.6, "HISS": 2.91, "HSE06, relaxed": 2.58}, {"member": "cell 5, site 72 (SnZn2)", "r²SCAN": 3.79, "HSE06": 3.66, "DD-PBE0": 3.7, "HISS": 4.19, "HSE06, relaxed": 3.66}, {"member": "cell 5, site 96 (Sn2Zn)", "r²SCAN": 2.6, "HSE06": 2.47, "DD-PBE0": 2.5, "HISS": 2.86, "HSE06, relaxed": 2.47}, {"member": "cell 6, site 138 (Sn2Zn2)", "note": "Its trapped form is shallow in r²SCAN.", "r²SCAN": 3.99, "HSE06": 3.87, "DD-PBE0": 3.95, "HISS": 4.41, "HSE06, relaxed": 3.84}, {"member": "cell 6, site 63 (Sn2Zn)", "r²SCAN": 3.01, "HSE06": 2.84, "DD-PBE0": 2.88, "HISS": 3.24, "HSE06, relaxed": 2.84}, {"member": "cell 6, site 91 (Sn3)", "r²SCAN": 3.27, "HSE06": 3.18, "DD-PBE0": 3.24, "HISS": 3.8, "HSE06, relaxed": 3.16}, {"member": "cell 6, site 93 (SnZn3)", "r²SCAN": 2.72, "HSE06": 2.6, "DD-PBE0": 2.65, "HISS": 3.14, "HSE06, relaxed": 2.59}], "agreement": {"margin": 0.05, "all methods": {"on_each_member's_sign": {"agree": 24, "disagree": 0}, "on_each_pair's_order": {"agree": 242, "disagree": 7, "too_close_to_tell": 27}}, "HSE06 against r²SCAN": {"on_each_member's_sign": {"agree": 24, "disagree": 0}, "on_each_pair's_order": {"agree": 256, "disagree": 1, "too_close_to_tell": 19}, "mean_difference": -0.192, "mean_absolute_difference_as_percent_of_the_mean_size": 5.8, "mean_absolute_difference_in_changes_between_members_as_percent_of_their_mean_size": 12.9}, "DD-PBE0 against r²SCAN": {"on_each_member's_sign": {"agree": 24, "disagree": 0}, "on_each_pair's_order": {"agree": 256, "disagree": 2, "too_close_to_tell": 18}, "mean_difference": -0.152, "mean_absolute_difference_as_percent_of_the_mean_size": 4.6, "mean_absolute_difference_in_changes_between_members_as_percent_of_their_mean_size": 14.6}, "HISS against r²SCAN": {"on_each_member's_sign": {"agree": 24, "disagree": 0}, "on_each_pair's_order": {"agree": 242, "disagree": 7, "too_close_to_tell": 27}, "mean_difference": 0.235, "mean_absolute_difference_as_percent_of_the_mean_size": 7.7, "mean_absolute_difference_in_changes_between_members_as_percent_of_their_mean_size": 31.3}, "HSE06, relaxed against r²SCAN": {"on_each_member's_sign": {"agree": 24, "disagree": 0}, "on_each_pair's_order": {"agree": 255, "disagree": 2, "too_close_to_tell": 19}, "mean_difference": -0.198, "mean_absolute_difference_as_percent_of_the_mean_size": 6.0, "mean_absolute_difference_in_changes_between_members_as_percent_of_their_mean_size": 12.6}}}, {"quantity": "the barrier of the lowest hop found at charge +2 (the vacancy moves), in eV"}, {"quantity": "the barrier of the lowest hop found at charge 0 (the vacancy moves), in eV"}]}